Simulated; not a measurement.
{"formula": "NaB(OH)4", "space_group": "P2_1/c", "property": "lattice thermal conductivity", "of": {"temperature_K": 600}, "method": {"name": "the phonons' Boltzmann equation with three-phonon, four-phonon and isotope scattering, and wave-like tunnelling between branches, on forces from r²SCAN+rVV10", "program": "The DFT code, phono3py 4.13 and FourPhonon 1.3, with our own scripts for the force constants", "known_error": "In our tests near 300 K, some in PBEsol, crystals that were too anharmonic for this method or had imaginary modes came out at 0.3 to 4 times the measured value."}, "notes": ["An element's sites are numbered in the order in which the structure lists them.", "Wavevectors q are in the reciprocal axes of the conventional cell.", "The remaining notes are on the crystal's structure and ground state.", "The gap in r²SCAN+rVV10 is typically 20 to 30% too narrow, by our tests."], "caution": "Some of these results are doubtful; see the notes after them.", "values": {"conductivity_W_per_m_K": null}, "structure": {"cell": {"a": 6.071, "b": 10.297, "c": 5.808, "beta": 112.44}, "sites": [["Na", "4e", 0.2438, 0.0205, 0.2521], ["H", "4e", -0.0255, 0.621, 0.9204], ["H", "4e", 0.1349, 0.6903, 0.4295], ["H", "4e", 0.3872, 0.0919, 0.8506], ["H", "4e", 0.489, 0.7521, 0.3599], ["B", "4e", 0.2763, 0.5918, 0.2244], ["O", "4e", 0.1422, 0.5983, 0.3858], ["O", "4e", 0.1421, 0.6458, 0.9747], ["O", "4e", 0.3323, 0.0457, 0.6909], ["O", "4e", 0.4917, 0.161, 0.1657]], "relaxed_in": "r²SCAN+rVV10", "starting_structure": "a measured one from the Crystallography Open Database"}, "ground_state": {"method": "r²SCAN+rVV10", "program": "dft", "energy_above_hull_meV_per_atom": 0, "magnetic_order": "none"}, "notes_on_the_results": {"notes": ["The conductivity isn't settled, since the calculation gives its phonons a mean width of 35.6% of their frequencies, counting none as over 100%, which is too wide for the method, whose limit is 8%. That width may be the method's error, since the crystal has stiff bonds, with phonons up to 3780 cm⁻¹, and where such bonds swing, as in a molecular ion, this method can overstate four-phonon scattering. Without four-phonon scattering, whose calculated rates are unsure once they are so high, the mean width would be 4.8%. The fitted force constants give no imaginary phonon.", "Much of the heat would pass by tunnelling between modes, which this method overestimates in a crystal of weakly bound layers, chains or molecules. The solution itself came to 2.11 W/(m K), as a mean over directions. That and the figures below may be far off, and count as no values. In our tests, crystals that were too anharmonic mostly came out at 0.4 to 0.9 times their measured conductivities, but CuI at 4 times. The force constants were fitted to the forces in 70 randomly displaced supercells, with Born charges found by perturbation theory with r²SCAN.", "By direction, the solution came to 1.90 W/(m K) along a, 2.50 along b and 1.84 along c, and its principal values are 1.80, 2.03 and 2.50. The lowest lies 26° from c. The lowest isn't settled, since much of it is tunnelling between modes, which this method overestimates across weakly bound layers or chains.", "The heat capacity is 3.49 MJ/(m³ K). In displacements as large as classical thermal motion's, the cubic forces are 23% of the harmonic ones. The strongest bonds set that figure, which says little of a loosely held atom. Over all the modes, most of which carry little heat, the phonons' widths are on average 35.6% of their frequencies, and would be 4.8% without four-phonon scattering. Four-phonon collisions make 52% of the scattering of those that carry the heat.", "Half of the heat is carried by phonons below 52 cm⁻¹, and nine tenths below 116, in a spectrum that reaches 3780 and whose widest gap runs from 1339 to 3269. Half is carried by free paths of over 4.2 nm, in modes that hold 0.52% of the heat capacity. Half is carried by phonons that are faster than 2.8 km/s, and half by those that live longer than 1.4 ps. These medians follow whichever modes still carry the heat, so more scattering can raise them.", "By frequency, 32% of the heat is carried below 40 cm⁻¹, and from there, in steps of 20 cm⁻¹, the shares are 28, 21, 7, 3, 1, 2, 1 and 1%, with 5% above 200. By branch, counted from the lowest at each wavevector, the first 6 carry 27, 22, 13, 17, 9 and 3%, and the other 114 together 11%.", "These are the 8 modes with the largest shares of the heat on this mesh of 105 wavevectors, each with its number of equivalent wavevectors, its frequency, speed and lifetime, and their joint share: branch 1 at q = (0, 0, 1/7), ×2, 24 cm⁻¹, 2.9 km/s, 9.4 ps, 5.2%; branch 2 at q = (0, 0, 1/7), ×2, 29 cm⁻¹, 3.2 km/s, 7.2 ps, 4.7%; branch 4 at q = (0, 1/3, 0), ×2, 52 cm⁻¹, 4.4 km/s, 2.5 ps, 4.5%; branch 1 at q = (0, 1/3, 1/7), ×4, 31 cm⁻¹, 2.8 km/s, 3.3 ps, 3.9%; branch 4 at q = (0, 0, 1/7), ×2, 47 cm⁻¹, 4.9 km/s, 2.3 ps, 3.7%; branch 2 at q = (1/5, 1/3, 0), ×4, 47 cm⁻¹, 2.8 km/s, 3.2 ps, 3.6%; branch 3 at q = (0, 1/3, 0), ×2, 29 cm⁻¹, 2.5 km/s, 5.6 ps, 3.5%; branch 2 at q = (1/5, 0, 0), ×2, 37 cm⁻¹, 3.0 km/s, 4.4 ps, 3.4%. The modes nearest Γ also stand for the longer waves that the mesh misses, so their shares, and those of the lowest frequencies, depend on the mesh. The four-phonon rates are sampled at random, so the lifetime and share of a mode that is scattered mostly that way can be far off.", "It would be 36% higher without four-phonon scattering, the same with one isotope of each element, and the same by relaxation times, which treat every collision as resisting the flow. Tunnelling between modes gives 76% of it, or 1.6 W/(m K), which is left out of the shares of the heat above. Our own correction for the longest sound waves, which phono3py's mesh samples poorly, gives 5% of the conductivity. In grains of 100 nm, whose walls scatter every phonon, it is 2.07 W/(m K), or 98% as much. That includes 1.6 W/(m K) of tunnelling, which was calculated again with the walls' scattering added to the modes' widths. Of the heat in those grains, tunnelling aside, half is carried below 52 cm⁻¹ and nine tenths below 125, and the lowest three branches carry 60%. Tunnelling isn't calculated again for the mean values without four-phonon scattering and with one isotope of each element, but is held at 1.6 W/(m K).", "By the fitted force constants, the lowest optical mode at Γ is 24 cm⁻¹, moving the atoms mostly along a, with 64% of its kinetic energy on O (18% on O3 and 16% on O1), 22% on Na and 11% on B; and the lowest mode of the waves that double the cell, at q = (0, 1/2, 0), is 16 cm⁻¹, moving the atoms mostly along a, with 63% of its kinetic energy on O (16% on O3 and 16% on O4), 22% on Na and 11% on B. Under 40 cm⁻¹ the fit can be off by tens of cm⁻¹, and can hide a weak instability. A mode can be low because its atoms are heavy, so these shares needn't show which atom is held most loosely.", "At 600 K its phonons are strongly damped. Heat then also shifts their frequencies, which is left out, and can change the value by a third or more. The widths and the four-phonon share may be too high, and the conductivity too low, since the crystal has stiff bonds, with phonons up to 3780 cm⁻¹, and where such bonds swing, as in a molecular ion, this method can overstate four-phonon scattering. Hydrogen's zero-point motion is large, and its effect on the force constants is left out. In our test, r²SCAN gave LiH 1.5 times its measured conductivity, and NaH 3 times a pressed pellet's.", "In its harmonic spectrum, by frozen waves, a mode at Γ or on the zone's boundary is too soft, beside the calculation's noise, to be sure of its frequency or that it's real.", "The remaining notes are on the crystal's structure and ground state.", "Its volume ends 6% smaller than in the measured structure from which it began. The calculation leaves out thermal and zero-point expansion."]}, "run_times": {"this_property": ["Drawing of randomly displaced supercells: 5 s on 4 vCPUs (AMD EPYC).", "r²SCAN+rVV10 single point, 74 runs: from 6 s (120 atoms, 2 k-points) to 29 s (200 atoms, 4 k-points) on 16 vCPUs, summing to 16 min.", "r²SCAN DFPT permittivity and Born charges with their ground state (40 atoms, 32 k-points, further k-points of its own for the field's response): 20 s on 16 vCPUs (AMD EPYC).", "phono3py and FourPhonon, phonon Boltzmann transport with three-phonon scattering and randomly sampled four-phonon processes, after a fit of force constants to given forces (40 atoms, 105 three-phonon q-points): 12 min on 16 vCPUs (Intel Xeon).", "Together these used 7.5 vCPU-hours."]}}